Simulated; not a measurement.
{"material": "amorphous Zr₀.₇Nb₀.₃O₁.₃₁N₀.₅₆ on 4H-SiC", "family": "amorphous insulators on GaN and silicon carbide", "design": {"channel": "4H-SiC", "host": "Zr", "guest": "Nb", "share": 0.3, "nitrogen": 0.3}, "what": "one cell of amorphous Zr₀.₇Nb₀.₃O₁.₃₁N₀.₅₆", "formula": "Nb11Zr26N21O48", "method": "Quenched from the melt with the learned potential PET-MAD, which also gave the vibrations, and relaxed with its cell in r²SCAN (our DFT code). The gap with vibrations is from one snapshot, so its difference from the gap at rest is noisy. A gap is at Γ. It passes over one filled level for every 20 anions, and up to as many empty ones that are spread over fewer than ten atoms. The optical permittivity is from r²SCAN in VASP.", "check_against_measurements": {"summary": "Barriers for holes were compared with 18 photoemission values from three groups, mostly of simple oxides on GaN. A change of insulator within one group's values was 0.63 eV off, against 1.03 eV for predicting no change, but among the metal oxides alone it was hardly better than predicting no change. Barriers for electrons failed the same check (1.6 eV off, no better than no change), and oxynitrides, the interface's own dipole and the other properties are unchecked.", "properties": {"barrier for holes": {"bar": "missed, with an error in a change of 0.63 eV, where 0.5 was allowed and predicting no change gives 1.03", "least_change_taken_as_resolved": "0.65 eV"}}, "failed": {"barrier for electrons": "an error in a change of 1.63 eV, against a bar of 0.50 and 1.60 for predicting no change"}}, "known_limit": "Against 12 measured cases on GaN and SiC, ten of this method's conduction edges were within about 0.8 eV, as often high as low. MgO's was about 3 eV too low, and that of an oxide of Al and Ti 1.5 eV too high. So a change in the barrier for electrons between insulators was no better than predicting none.", "caveats": ["By our own rule, a cell is partly crystallised if its cations' strongest Bragg peak is over half a perfect crystal's. Glassy ones have 0.15 to 0.4 of it, and some lie between.", "The hybrid's gaps of these glasses can miss those of real films by about 2 eV either way. Silica's is 9.9 eV against a measured 8.9 (Afanas'ev and Stesmans, 2000), and MgO's barriers on GaN are 2.3 eV for holes and 0.1 for electrons, against a measured 1.2 and 2.8 (Supardan and colleagues, 2019)."], "quench_ps": 14.1, "partly_crystallised": false, "density_g_cm3": 5.15, "optical_permittivity_zz": 5.656, "gap_ev": {"r2scan": 2.576, "hse06": 3.363, "dielectric_dependent_pbe0": 3.558, "dielectric_dependent_pbe0_with_vibrations": 3.547}, "cations": {"Nb": {"anions_around": 5.364, "median_bond_angstrom": 1.991}, "Zr": {"anions_around": 6.269, "median_bond_angstrom": 2.144}}, "largest_force_left_ev_angstrom": 0.041, "structure_from_learned_potential": {"lattice_angstrom": [[11.286, 0.0, 0.0], [0.0, 11.286, 0.0], [0.0, 0.0, 11.286]], "sites_fractional": [["Zr", 0.9274, 0.0103, 0.1804], ["Zr", 0.1818, 0.45, 0.2067], ["Nb", 0.9731, 0.3138, 0.0784], ["O", 0.1257, 0.384, 0.6862], ["N", 0.5759, 0.797, 0.9576], ["Zr", 0.3226, 0.9654, 0.7109], ["O", 0.6493, 0.3507, 0.6278], ["Zr", 0.2782, 0.5011, 0.7616], ["N", 0.0845, 0.5694, 0.5269], ["O", 0.7362, 0.9789, 0.7859], ["O", 0.9181, 0.954, 0.5999], ["Zr", 0.3593, 0.8583, 0.3665], ["N", 0.7185, 0.7031, 0.7679], ["Zr", 0.996, 0.5225, 0.6923], ["N", 0.2753, 0.1366, 0.0307], ["O", 0.9116, 0.9413, 0.3544], ["O", 0.8305, 0.699, 0.443], ["O", 0.1825, 0.0281, 0.5991], ["N", 0.3162, 0.5324, 0.5889], ["Zr", 0.4085, 0.1731, 0.4681], ["O", 0.4056, 0.6009, 0.8484], ["Nb", 0.386, 0.2042, 0.9231], ["N", 0.3221, 0.437, 0.3495], ["N", 0.8784, 0.2037, 0.2002], ["O", 0.6086, 0.2042, 0.2298], ["Zr", 0.747, 0.5245, 0.1699], ["Zr", 0.7142, 0.2022, 0.0819], ["Zr", 0.7118, 0.6456, 0.5736], ["O", 0.1123, 0.6165, 0.2304], ["Nb", 0.5342, 0.7101, 0.7847], ["Nb", 0.5342, 0.7509, 0.1124], ["N", 0.8598, 0.4567, 0.8011], ["N", 0.5329, 0.6468, 0.6285], ["N", 0.0591, 0.3945, 0.3767], ["N", 0.4951, 0.869, 0.7399], ["O", 0.8323, 0.2017, 0.7109], ["Nb", 0.9688, 0.2483, 0.3442], ["O", 0.7135, 0.9474, 0.2469], ["O", 0.5833, 0.0506, 0.056], ["Zr", 0.6862, 0.3688, 0.4566], ["Nb", 0.0014, 0.6613, 0.1064], ["O", 0.0518, 0.0986, 0.3088], ["N", 0.9935, 0.2066, 0.9606], ["O", 0.8444, 0.5002, 0.5573], ["Nb", 0.2171, 0.4191, 0.481], ["Nb", 0.144, 0.0769, 0.9252], ["O", 0.0053, 0.1613, 0.513], ["Zr", 0.1291, 0.1971, 0.6562], ["O", 0.5259, 0.7759, 0.4262], ["N", 0.3001, 0.6913, 0.4041], ["Zr", 0.451, 0.6015, 0.4692], ["O", 0.808, 0.4312, 0.3229], ["O", 0.4484, 0.8787, 0.1976], ["O", 0.2235, 0.7744, 0.6935], ["O", 0.8883, 0.6216, 0.2493], ["Zr", 0.5631, 0.0278, 0.2323], ["Zr", 0.8039, 0.7907, 0.2914], ["O", 0.7128, 0.1994, 0.8998], ["O", 0.0848, 0.0185, 0.0898], ["O", 0.5773, 0.4523, 0.1692], ["N", 0.2552, 0.2572, 0.5222], ["O", 0.6231, 0.5375, 0.4411], ["O", 0.5057, 0.2854, 0.025], ["Zr", 0.0945, 0.782, 0.8248], ["N", 0.6343, 0.4853, 0.895], ["Zr", 0.4561, 0.3358, 0.2306], ["Zr", 0.2064, 0.1171, 0.2025], ["N", 0.8508, 0.6125, 0.0278], ["O", 0.0979, 0.7305, 0.9944], ["O", 0.8138, 0.2369, 0.4389], ["O", 0.6603, 0.0567, 0.5317], ["O", 0.1295, 0.5866, 0.8048], ["Zr", 0.8714, 0.0887, 0.8612], ["O", 0.8196, 0.0478, 0.0356], ["Nb", 0.7741, 0.5806, 0.8817], ["Nb", 0.8463, 0.8408, 0.7136], ["O", 0.3581, 0.8802, 0.5453], ["Zr", 0.4697, 0.4733, 0.9867], ["N", 0.1085, 0.2766, 0.1877], ["Zr", 0.0689, 0.9825, 0.457], ["O", 0.0909, 0.8104, 0.4736], ["N", 0.6679, 0.6947, 0.197], ["O", 0.3657, 0.3748, 0.8599], ["Zr", 0.7225, 0.3379, 0.7842], ["O", 0.9418, 0.9007, 0.8469], ["O", 0.7983, 0.3696, 0.0678], ["Zr", 0.82, 0.1041, 0.5651], ["O", 0.4342, 0.0806, 0.6119], ["O", 0.3321, 0.4096, 0.1132], ["O", 0.2426, 0.1742, 0.8008], ["N", 0.4498, 0.078, 0.8443], ["O", 0.4773, 0.0108, 0.3942], ["O", 0.3658, 0.1775, 0.2733], ["N", 0.1991, 0.9353, 0.8608], ["Nb", 0.1955, 0.7009, 0.5376], ["O", 0.7133, 0.8298, 0.5847], ["O", 0.0329, 0.1001, 0.7761], ["Zr", 0.5868, 0.97, 0.8894], ["O", 0.5215, 0.3063, 0.4155], ["O", 0.4361, 0.6239, 0.0852], ["N", 0.9499, 0.7091, 0.7091], ["Zr", 0.5498, 0.9152, 0.5555], ["O", 0.0471, 0.4757, 0.0705], ["O", 0.9286, 0.8203, 0.1568], ["Zr", 0.9397, 0.5463, 0.4069], ["O", 0.2243, 0.9757, 0.3342]]}, "structure_after_r2scan": {"lattice_angstrom": [[11.128, -0.068, -0.141], [-0.068, 11.296, -0.125], [-0.141, -0.125, 11.432]], "sites_fractional": [["Zr", 0.9211, 0.0104, 0.1754], ["Zr", 0.1872, 0.4535, 0.2083], ["Nb", 0.9727, 0.313, 0.0827], ["O", 0.1246, 0.383, 0.6832], ["N", 0.5749, 0.7967, 0.9586], ["Zr", 0.3258, 0.9683, 0.7111], ["O", 0.6467, 0.3546, 0.6289], ["Zr", 0.2817, 0.4978, 0.7608], ["N", 0.0812, 0.5688, 0.5295], ["O", 0.7365, 0.9706, 0.7928], ["O", 0.9167, 0.9553, 0.6047], ["Zr", 0.3596, 0.8541, 0.3659], ["N", 0.7184, 0.7003, 0.7684], ["Zr", 0.9952, 0.5227, 0.6912], ["N", 0.275, 0.1358, 0.029], ["O", 0.9061, 0.9467, 0.3572], ["O", 0.8218, 0.698, 0.4408], ["O", 0.1833, 0.0283, 0.5982], ["N", 0.3129, 0.5313, 0.5884], ["Zr", 0.4095, 0.1694, 0.4694], ["O", 0.4094, 0.6001, 0.8476], ["Nb", 0.3862, 0.2016, 0.9234], ["N", 0.3255, 0.4387, 0.3543], ["N", 0.8746, 0.2046, 0.2016], ["O", 0.6096, 0.207, 0.2291], ["Zr", 0.7492, 0.5244, 0.1688], ["Zr", 0.7075, 0.2023, 0.0793], ["Zr", 0.7073, 0.6473, 0.574], ["O", 0.128, 0.6227, 0.2224], ["Nb", 0.5348, 0.7121, 0.7828], ["Nb", 0.5334, 0.7542, 0.111], ["N", 0.8582, 0.4574, 0.7982], ["N", 0.5282, 0.6455, 0.6283], ["N", 0.0565, 0.3979, 0.3739], ["N", 0.4979, 0.8705, 0.7403], ["O", 0.8264, 0.1981, 0.7091], ["Nb", 0.9721, 0.2465, 0.3428], ["O", 0.7123, 0.9474, 0.2381], ["O", 0.5749, 0.0516, 0.06], ["Zr", 0.6899, 0.3718, 0.4611], ["Nb", 0.0057, 0.6646, 0.1078], ["O", 0.0519, 0.096, 0.3031], ["N", 0.9877, 0.2066, 0.9635], ["O", 0.839, 0.5006, 0.5558], ["Nb", 0.2161, 0.4168, 0.4807], ["Nb", 0.1414, 0.0744, 0.9225], ["O", 0.0085, 0.158, 0.5083], ["Zr", 0.1328, 0.1956, 0.6559], ["O", 0.5266, 0.7752, 0.4263], ["N", 0.2949, 0.6905, 0.4084], ["Zr", 0.4442, 0.5961, 0.4679], ["O", 0.802, 0.4374, 0.3228], ["O", 0.446, 0.8766, 0.1995], ["O", 0.2266, 0.7794, 0.6944], ["O", 0.8967, 0.6262, 0.2508], ["Zr", 0.5603, 0.0305, 0.2346], ["Zr", 0.8051, 0.7921, 0.2923], ["O", 0.7078, 0.1964, 0.8968], ["O", 0.0807, 0.018, 0.0836], ["O", 0.5766, 0.4527, 0.1669], ["N", 0.2549, 0.2569, 0.5192], ["O", 0.6174, 0.5357, 0.4419], ["O", 0.5112, 0.2842, 0.0225], ["Zr", 0.0993, 0.7821, 0.8262], ["N", 0.6375, 0.4831, 0.8999], ["Zr", 0.4598, 0.3347, 0.2356], ["Zr", 0.2061, 0.1146, 0.1986], ["N", 0.8525, 0.6124, 0.0309], ["O", 0.0968, 0.7308, 0.993], ["O", 0.8168, 0.2405, 0.4377], ["O", 0.6628, 0.0535, 0.5271], ["O", 0.1347, 0.5882, 0.8009], ["Zr", 0.869, 0.0919, 0.8591], ["O", 0.8113, 0.0465, 0.0313], ["Nb", 0.7755, 0.5799, 0.8817], ["Nb", 0.8487, 0.8439, 0.715], ["O", 0.3578, 0.8815, 0.5437], ["Zr", 0.4726, 0.4724, 0.991], ["N", 0.1101, 0.2757, 0.1914], ["Zr", 0.0727, 0.981, 0.4507], ["O", 0.0858, 0.8088, 0.4731], ["N", 0.6695, 0.6947, 0.1934], ["O", 0.3645, 0.3741, 0.8652], ["Zr", 0.719, 0.3348, 0.7834], ["O", 0.9505, 0.9074, 0.8475], ["O", 0.7981, 0.3678, 0.069], ["Zr", 0.8243, 0.1044, 0.5587], ["O", 0.4395, 0.0825, 0.6124], ["O", 0.3353, 0.407, 0.1181], ["O", 0.2458, 0.1732, 0.7994], ["N", 0.4481, 0.0731, 0.8466], ["O", 0.477, 0.0087, 0.3945], ["O", 0.3703, 0.1732, 0.2699], ["N", 0.2052, 0.9374, 0.8613], ["Nb", 0.1934, 0.7021, 0.5402], ["O", 0.7139, 0.8298, 0.5897], ["O", 0.0327, 0.1075, 0.7755], ["Zr", 0.5891, 0.9695, 0.8958], ["O", 0.5243, 0.3011, 0.4172], ["O", 0.4343, 0.6249, 0.084], ["N", 0.9507, 0.71, 0.7113], ["Zr", 0.5496, 0.9144, 0.5571], ["O", 0.0453, 0.4746, 0.0762], ["O", 0.9321, 0.8236, 0.1608], ["Zr", 0.9341, 0.5494, 0.4085], ["O", 0.2248, 0.975, 0.3353]]}, "run_times": ["r²SCAN and HSE06 on the channel's crystal in our DFT code (8 atoms): 8 s on 16 vCPUs (Intel Xeon).", "melt, quench and vibrations of the glass with PET-MAD, 6 runs (106 atoms): 2,060 to 2,138 s each on 4 vCPUs (AMD EPYC).", "r²SCAN relaxation of the glass in our DFT code, 6 runs (106 atoms): 208 to 1,317 s each on 16 vCPUs (AMD EPYC, Intel Xeon).", "levels of the glass in our DFT code, once with HSE06 and twice with dielectric-dependent PBE0, 6 runs (106 atoms): 224 to 548 s each on 16 vCPUs (AMD EPYC, Intel Xeon).", "melt and quench of the insulator on the channel with PET-MAD, 10 runs (276 atoms): 1,220 to 1,739 s each on 16 vCPUs (AMD EPYC).", "r²SCAN relaxation of the stack in our DFT code, 10 runs (372 atoms): 211 to 527 s each on 16 vCPUs (AMD EPYC, Intel Xeon)."]}